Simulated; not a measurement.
{"material": "NbH₂ on Ge(110)", "family": "metallic compounds on silicon and germanium", "design": {"semiconductor": "Ge", "face": "(110)", "contact": "NbH2"}, "name": "NbH₂ on Ge(110)", "semiconductor": "Ge", "semiconductor_face": "(110)", "contact": "NbH2", "contact_structure": "relaxed from COD 9009022", "contact_space_group": "Fm-3m", "spin": "none, so any magnetic order is left out", "terminating_element": null, "segregated_element": null, "method": "Periodic cells of alternating semiconductor and contact, each with two interfaces and its own orientation of the contact, which takes the strain. The learned potential PET-MAD chose each cell's endings and arrangement. Our DFT code then relaxed all but the semiconductor's middle in r²SCAN (PAW, 480 eV). A barrier joins r²SCAN's Fermi level to the bulk's HSE06 band edges through the electrostatic potential in that middle, with spin–orbit coupling in the valence edge. It and the interface energy are means of the cell's two interfaces. The interface energy is against the bulk semiconductor and the strained contact, whose strain energy is the learned potential's, at the chemical potentials given, which are in the middle of any range that is left free, and against the pure element for any added atoms. That with no reservoir has each cell at the potentials that favour it least, of those that the two crystals allow. A relaxation has settled once its forces are under 0.12 eV/Å and the next step promises under 0.03 eV, or once they are under 0.35 eV/Å and two steps have gained under 0.03 eV.", "check_against_measurements": {"summary": "This method failed its comparison with measurements on such contacts. Against published barriers of 12 compound contacts on Si and Ge, half of them sputtered nitrides and most with one reading, it was 0.30 eV off (root mean square). The difference between two contacts was 0.36 eV off, which is worse than the 0.26 eV of predicting none, and had the right sign in only 7 of 18 pairs that differ by 0.2 eV or more. Three of the nitrides, including the worst miss, had an amorphous layer at the interface, which the calculation lacks, but it fails without them too. SiGe and interface energies are unchecked. So these values are this method's, and aren't known to be a real contact's.", "properties": {}}, "known_limit": "In the comparison with measurements, six of the seven contacts on Ge whose electron barriers were calculated under 0.35 eV measure 0.49 to 0.60 eV. So a low calculated electron barrier on Ge, or a high one for holes, is probably not a real contact's.", "notes": ["every interface is clean and at 0 K; the search lets the outer 3 to 4 Å of each crystal mix, which for a reactive metal can take up most or all of the contact, as that may be only 11 Å thick", "the search is short and can miss the lowest arrangement, and the barriers have no image lowering or band bending", "the k-mesh is shifted to leave out the zone's centre, so states at a band's very edge aren't sampled; a negative barrier means that the Fermi level lies in the band, and its size is rough", "VASP supplied the band edges' small steps from the k-mesh to the true extrema, and the spin–orbit shift"], "caution": "Some of these results are doubtful; see the notes after them.", "electron_barrier_eV": 0.52, "hole_barrier_eV": 0.13, "hse06_band_gap_eV": 0.65, "interface_energy_J_per_m2": 1.03, "interface_energy_with_no_reservoir_J_per_m2": 1.3, "values_are": "means over the cells", "cells_without_a_result": 0, "barrier_standard_error_eV": 0.07, "barrier_standard_error_is": "from the 0.14 eV by which such a contact's cells usually scatter", "chemical_potentials_against_the_elements_eV": {"Ge": 0.0, "Nb": -0.41, "H": -0.2}, "cells": [{"contact_face": "(100)", "contact_strains_percent": [1.9, -3.9], "area_angstrom2": 91.1, "formula": "H90Ge104Nb56", "electron_barrier_eV": 0.48, "hole_barrier_eV": 0.18, "interface_energy_J_per_m2": 0.88, "k_mesh": [4, 4, 1], "largest_force_eV_per_angstrom": 0.06, "relaxation_settled": true, "thickest_mixed_layer_angstrom": 0.2, "contact_atoms": 146, "contact_atoms_over_3.6_angstrom_from_the_semiconductors": 90, "structure_from_the_learned_potential": {"lattice_angstrom": [[8.027, 5.676, 0.0], [-8.027, 5.676, 0.0], [4.981, -1.454, 39.516]], "species": ["Nb", "Nb", "Nb", "Nb", "Nb", "Nb", "Nb", "Nb", "Nb", "H", "H", "H", "H", "H", "H", "H", "H", "H", "H", "H", "H", "H", "H", "H", "H", "H", "H", "Nb", "Nb", "Nb", "Nb", "Nb", "Nb", "Nb", "Nb", "Nb", "Ge", "Ge", "Nb", "Ge", "Ge", "Ge", "Ge", "Ge", "Ge", "Ge", "Ge", "Ge", "Ge", "Ge", "Ge", "Ge", "Ge", "Ge", "Ge", "Ge", "Ge", "Ge", "Ge", "Ge", "Ge", "Ge", "Ge", "Ge", "Ge", "Ge", "Ge", "Ge", "Ge", "Ge", "Ge", "Ge", "Ge", "Ge", "Ge", "Ge", "Ge", "Ge", "Ge", "Ge", "Ge", "Ge", "Ge", "Ge", "Ge", "Ge", "Ge", "Ge", "Ge", "Ge", "Ge", "Ge", "Ge", "Ge", "Ge", "Ge", "Ge", "Ge", "Ge", "Ge", "Ge", "Ge", "Ge", "Ge", "Ge", "Ge", "Ge", "Ge", "Ge", "Ge", "Ge", "Ge", "Ge", "Ge", "Ge", "Ge", "Ge", "Ge", "Ge", "Ge", "Ge", "Ge", "Ge", "Ge", "Ge", "Ge", "Ge", "Ge", "Ge", "Ge", "Ge", "Ge", "Ge", "Ge", "Ge", "Ge", "Ge", "Ge", "Ge", "Nb", "Ge", "Ge", "Nb", "Nb", "Nb", "Nb", "Nb", "Nb", "Nb", "Nb", "Nb", "H", "H", "H", "H", "H", "H", "H", "H", "H", "H", "H", "H", "H", "H", "H", "H", "H", "H", "Nb", "Nb", "Nb", "Nb", "Nb", "Nb", "Nb", "Nb", "Nb", "H", "H", "H", "H", "H", "H", "H", "H", "H", "H", "H", "H", "H", "H", "H", "H", "H", "H", "Nb", "Nb", "Nb", "Nb", "Nb", "Nb", "Nb", "Nb", "Nb", "H", "H", "H", "H", "H", "H", "H", "H", "H", "H", "H", "H", "H", "H", "H", "H", "H", "H", "Nb", "Nb", "Nb", "Nb", "Nb", "Nb", "Nb", "Nb", "Nb", "H", "H", "H", "H", "H", "H", "H", "H", "H", "H", "H", "H", "H", "H", "H", "H", "H", "H"], "cartesian_positions_angstrom": [[4.787, 6.058, -16.327], [1.185, 0.975, -16.323], [0.253, 5.436, -16.319], [-2.305, 7.279, -16.317], [2.983, 3.517, -16.303], [2.069, 7.966, -16.278], [-4.111, 4.742, -16.271], [-1.511, 2.894, -16.276], [-0.544, 9.814, -16.273], [-3.63, 8.279, -15.275], [1.587, 4.451, -15.272], [-5.506, 5.683, -15.232], [3.477, 7.045, -15.23], [6.169, 5.181, -15.234], [-0.184, 1.871, -15.232], [2.072, 2.241, -15.124], [3.902, 4.785, -15.127], [1.075, 6.735, -15.097], [-3.115, 5.974, -15.092], [-1.014, 6.369, -15.094], [0.748, 8.868, -15.076], [-0.668, 4.206, -15.09], [-2.782, 3.854, -15.066], [-1.377, 8.5, -15.084], [5.648, 7.287, -15.059], [0.324, 11.094, -15.052], [2.998, 9.185, -15.025], [2.494, 5.774, -14.112], [-4.525, 6.96, -14.107], [5.318, 3.866, -14.059], [0.67, 3.188, -14.051], [1.678, 10.194, -13.888], [4.322, 8.196, -13.872], [6.999, 6.369, -13.897], [-1.866, 5.115, -13.788], [-0.153, 7.621, -13.786], [1.391, 1.207, -12.549], [4.591, 5.823, -12.526], [2.995, 3.518, -12.429], [-2.501, 7.521, -12.347], [2.115, 7.941, -12.348], [-4.134, 4.795, -12.344], [0.489, 5.218, -12.341], [-1.544, 2.783, -12.256], [-0.486, 9.966, -12.259], [-6.06, 7.005, -10.102], [4.072, 5.807, -10.084], [-0.102, 11.209, -10.034], [-1.887, 1.574, -10.024], [-2.082, 6.995, -10.006], [0.07, 5.763, -10.005], [-4.073, 5.556, -9.988], [2.054, 7.213, -9.986], [1.999, 2.828, -8.094], [4.025, 4.274, -8.1], [-2.039, 8.484, -8.051], [0.035, 4.288, -8.045], [-0.043, 9.892, -7.989], [-1.96, 2.885, -7.982], [2.002, 8.554, -7.974], [-4.01, 4.218, -7.976], [2.007, 7.095, -6.02], [-2.007, 7.095, -6.02], [6.02, 7.095, -6.02], [-6.02, 7.095, -6.02], [-4.013, 5.676, -6.02], [0.0, 0.0, -6.02], [0.0, 5.676, -6.02], [4.013, 5.676, -6.02], [-4.013, 4.257, -4.013], [0.0, 9.932, -4.013], [0.0, 4.257, -4.013], [4.013, 4.257, -4.013], [-2.007, 8.514, -4.013], [2.007, 2.838, -4.013], [2.007, 8.514, -4.013], [-2.007, 2.838, -4.013], [-2.007, 7.095, -2.007], [-6.02, 7.095, -2.007], [2.007, 7.095, -2.007], [6.02, 7.095, -2.007], [-8.027, 5.676, -2.007], [4.013, 5.676, -2.007], [-4.013, 5.676, -2.007], [0.0, 5.676, -2.007], [0.0, 9.932, 0.0], [4.013, 4.257, 0.0], [-4.013, 4.257, 0.0], [0.0, 4.257, 0.0], [2.007, 2.838, 0.0], [-2.007, 2.838, 0.0], [-2.007, 8.514, 0.0], [2.007, 8.514, 0.0], [-6.02, 7.095, 2.007], [6.02, 7.095, 2.007], [-2.007, 7.095, 2.007], [2.007, 7.095, 2.007], [4.013, 5.676, 2.007], [0.0, 5.676, 2.007], [-8.027, 5.676, 2.007], [-4.013, 5.676, 2.007], [4.013, 4.257, 4.013], [0.0, 4.257, 4.013], [0.0, 9.932, 4.013], [-4.013, 4.257, 4.013], [-2.007, 2.838, 4.013], [2.007, 8.514, 4.013], [2.007, 2.838, 4.013], [-2.007, 8.514, 4.013], [6.02, 7.095, 6.02], [2.007, 7.095, 6.02], [-6.02, 7.095, 6.02], [-2.007, 7.095, 6.02], [0.0, 5.676, 6.02], [-4.013, 5.676, 6.02], [4.013, 5.676, 6.02], [0.0, 0.0, 6.02], [-4.005, 4.217, 7.975], [2.006, 8.555, 7.972], [-0.046, 9.885, 7.982], [-1.964, 2.874, 7.992], [-2.043, 8.485, 8.042], [0.032, 4.288, 8.054], [4.02, 4.27, 8.099], [1.995, 2.822, 8.1], [-4.063, 5.563, 9.986], [2.066, 7.218, 9.986], [-2.079, 7.012, 10.002], [0.072, 5.78, 10.012], [-0.12, 11.194, 10.027], [-1.908, 1.554, 10.04], [-6.084, 6.963, 10.081], [4.041, 5.757, 10.117], [-1.515, 2.816, 12.255], [-0.462, 9.996, 12.264], [-2.478, 7.581, 12.334], [2.152, 8.012, 12.335], [0.519, 5.271, 12.347], [-4.119, 4.842, 12.346], [3.04, 3.612, 12.451], [1.442, 1.298, 12.526], [4.645, 5.91, 12.562], [-1.843, 5.158, 13.776], [-0.118, 7.671, 13.778], [-0.968, 0.738, 13.896], [-6.326, 4.597, 13.875], [-3.672, 2.598, 13.887], [0.69, 3.251, 14.06], [5.359, 3.922, 14.064], [-4.482, 7.0, 14.109], [2.523, 5.854, 14.115], [-5.003, 3.597, 15.026], [-2.326, 1.681, 15.055], [-7.655, 5.492, 15.066], [-1.328, 8.562, 15.087], [0.779, 8.935, 15.066], [-0.636, 4.284, 15.092], [-3.067, 6.038, 15.096], [-2.745, 3.923, 15.078], [-0.985, 6.419, 15.087], [1.104, 6.811, 15.104], [2.112, 2.306, 15.117], [3.943, 4.868, 15.124], [-0.148, 1.927, 15.239], [6.207, 5.246, 15.238], [-5.479, 5.744, 15.236], [3.512, 7.117, 15.242], [1.619, 4.518, 15.27], [-3.596, 8.331, 15.276], [-1.465, 2.968, 16.275], [-0.501, 9.887, 16.276], [-4.073, 4.822, 16.275], [2.104, 8.047, 16.274], [3.025, 3.591, 16.291], [-2.258, 7.348, 16.317], [0.293, 5.508, 16.322], [4.832, 6.134, 16.326], [1.23, 1.05, 16.329], [-0.114, 2.031, 17.418], [1.665, 4.553, 17.405], [3.45, 7.083, 17.398], [-5.412, 5.786, 17.405], [-3.624, 8.315, 17.399], [6.187, 5.164, 17.413], [-2.748, 3.921, 17.423], [-0.979, 6.434, 17.469], [0.794, 8.953, 17.427], [-5.001, 3.596, 17.493], [-3.202, 6.096, 17.507], [-1.408, 8.652, 17.514], [-2.3, 1.712, 17.521], [-0.557, 4.203, 17.519], [1.238, 6.766, 17.503], [-7.689, 5.469, 17.524], [2.133, 2.328, 17.506], [3.923, 4.857, 17.501], [-4.538, 7.072, 18.576], [5.265, 3.918, 18.584], [-0.978, 0.762, 18.609], [-1.869, 5.171, 18.623], [-0.087, 7.705, 18.62], [-6.33, 4.546, 18.587], [0.805, 3.285, 18.594], [2.577, 5.81, 18.577], [-3.658, 2.659, 18.572], [2.154, 2.341, 19.71], [3.93, 4.875, 19.697], [-2.305, 1.739, 19.715], [-3.203, 6.142, 19.717], [-1.424, 8.662, 19.726], [-7.658, 5.496, 19.729], [-0.513, 4.237, 19.736], [1.263, 6.762, 19.722], [-4.983, 3.609, 19.709], [-2.761, 3.897, 19.803], [-0.974, 6.438, 19.822], [0.805, 8.972, 19.807], [-0.083, 2.027, 19.808], [1.697, 4.551, 19.794], [3.473, 7.076, 19.78], [-5.434, 5.814, 19.787], [-3.649, 8.329, 19.788], [6.158, 5.168, 19.799], [-2.314, 7.402, 20.925], [-0.532, 9.922, 20.935], [1.262, 1.094, 20.926], [0.38, 5.509, 20.936], [2.153, 8.033, 20.919], [-4.09, 4.877, 20.908], [3.044, 3.613, 20.898], [4.827, 6.147, 20.892], [-1.407, 2.984, 20.941], [-3.652, 8.35, 22.005], [6.172, 5.231, 22.011], [-0.052, 2.058, 22.024], [-0.962, 6.465, 22.008], [0.837, 9.0, 22.008], [-5.396, 5.854, 21.993], [1.731, 4.563, 22.015], [3.525, 7.123, 22.0], [-2.753, 3.937, 21.998], [-0.487, 4.231, 22.121], [1.296, 6.76, 22.111], [-4.95, 3.604, 22.101], [2.165, 2.358, 22.091], [3.94, 4.881, 22.052], [-2.314, 1.717, 22.095], [-3.225, 6.149, 22.104], [-1.446, 8.675, 22.111], [-7.677, 5.526, 22.112]]}, "structure_relaxed_in_r2scan": {"lattice_angstrom": [[8.027, 5.676, 0.0], [-8.027, 5.676, 0.0], [4.965, -1.481, 39.395]], "species": ["Nb", "Nb", "Nb", "Nb", "Nb", "Nb", "Nb", "Nb", "Nb", "H", "H", "H", "H", "H", "H", "H", "H", "H", "H", "H", "H", "H", "H", "H", "H", "H", "H", "Nb", "Nb", "Nb", "Nb", "Nb", "Nb", "Nb", "Nb", "Nb", "Ge", "Ge", "Nb", "Ge", "Ge", "Ge", "Ge", "Ge", "Ge", "Ge", "Ge", "Ge", "Ge", "Ge", "Ge", "Ge", "Ge", "Ge", "Ge", "Ge", "Ge", "Ge", "Ge", "Ge", "Ge", "Ge", "Ge", "Ge", "Ge", "Ge", "Ge", "Ge", "Ge", "Ge", "Ge", "Ge", "Ge", "Ge", "Ge", "Ge", "Ge", "Ge", "Ge", "Ge", "Ge", "Ge", "Ge", "Ge", "Ge", "Ge", "Ge", "Ge", "Ge", "Ge", "Ge", "Ge", "Ge", "Ge", "Ge", "Ge", "Ge", "Ge", "Ge", "Ge", "Ge", "Ge", "Ge", "Ge", "Ge", "Ge", "Ge", "Ge", "Ge", "Ge", "Ge", "Ge", "Ge", "Ge", "Ge", "Ge", "Ge", "Ge", "Ge", "Ge", "Ge", "Ge", "Ge", "Ge", "Ge", "Ge", "Ge", "Ge", "Ge", "Ge", "Ge", "Ge", "Ge", "Ge", "Ge", "Ge", "Ge", "Ge", "Ge", "Nb", "Ge", "Ge", "Nb", "Nb", "Nb", "Nb", "Nb", "Nb", "Nb", "Nb", "Nb", "H", "H", "H", "H", "H", "H", "H", "H", "H", "H", "H", "H", "H", "H", "H", "H", "H", "H", "Nb", "Nb", "Nb", "Nb", "Nb", "Nb", "Nb", "Nb", "Nb", "H", "H", "H", "H", "H", "H", "H", "H", "H", "H", "H", "H", "H", "H", "H", "H", "H", "H", "Nb", "Nb", "Nb", "Nb", "Nb", "Nb", "Nb", "Nb", "Nb", "H", "H", "H", "H", "H", "H", "H", "H", "H", "H", "H", "H", "H", "H", "H", "H", "H", "H", "Nb", "Nb", "Nb", "Nb", "Nb", "Nb", "Nb", "Nb", "Nb", "H", "H", "H", "H", "H", "H", "H", "H", "H", "H", "H", "H", "H", "H", "H", "H", "H", "H"], "cartesian_positions_angstrom": [[4.776, 6.073, -16.277], [1.197, 0.951, -16.27], [0.274, 5.419, -16.278], [-2.33, 7.287, -16.281], [2.983, 3.513, -16.257], [2.083, 7.941, -16.217], [-4.135, 4.753, -16.217], [-1.488, 2.884, -16.219], [-0.565, 9.821, -16.222], [-3.638, 8.252, -15.214], [1.574, 4.443, -15.211], [-5.499, 5.678, -15.142], [3.45, 7.019, -15.14], [6.149, 5.173, -15.17], [-0.174, 1.861, -15.169], [2.084, 2.232, -15.1], [3.881, 4.795, -15.105], [1.07, 6.722, -15.032], [-3.129, 5.989, -15.042], [-1.021, 6.366, -15.064], [0.747, 8.867, -15.04], [-0.662, 4.198, -15.031], [-2.797, 3.835, -15.029], [-1.392, 8.511, -15.033], [5.638, 7.302, -14.992], [0.334, 11.071, -14.988], [2.997, 9.18, -14.98], [2.45, 5.741, -14.078], [-4.511, 6.958, -14.066], [5.301, 3.851, -14.043], [0.662, 3.177, -14.024], [1.698, 10.146, -13.869], [4.289, 8.213, -13.86], [7.0, 6.359, -13.878], [-1.874, 5.116, -13.799], [-0.173, 7.618, -13.786], [1.36, 1.158, -12.548], [4.588, 5.83, -12.515], [2.98, 3.481, -12.371], [-2.508, 7.57, -12.275], [2.069, 7.897, -12.332], [-4.105, 4.797, -12.33], [0.46, 5.151, -12.271], [-1.558, 2.815, -12.258], [-0.493, 9.919, -12.246], [-6.024, 7.02, -10.104], [4.06, 5.801, -10.067], [-0.095, 11.219, -10.057], [-1.892, 1.58, -10.04], [-2.08, 6.974, -9.954], [0.07, 5.772, -9.952], [-4.07, 5.543, -9.974], [2.055, 7.207, -9.968], [1.999, 2.828, -8.077], [4.03, 4.27, -8.083], [-2.03, 8.497, -8.033], [0.029, 4.271, -8.022], [-0.035, 9.911, -7.996], [-1.967, 2.873, -7.982], [1.998, 8.558, -7.969], [-4.011, 4.209, -7.966], [2.007, 7.095, -6.02], [-2.007, 7.095, -6.02], [6.02, 7.095, -6.02], [-6.02, 7.095, -6.02], [-4.013, 5.676, -6.02], [0.0, 0.0, -6.02], [0.0, 5.676, -6.02], [4.013, 5.676, -6.02], [-4.013, 4.257, -4.013], [0.0, 9.932, -4.013], [0.0, 4.257, -4.013], [4.013, 4.257, -4.013], [-2.007, 8.514, -4.013], [2.007, 2.838, -4.013], [2.007, 8.514, -4.013], [-2.007, 2.838, -4.013], [-2.007, 7.095, -2.007], [-6.02, 7.095, -2.007], [2.007, 7.095, -2.007], [6.02, 7.095, -2.007], [-8.027, 5.676, -2.007], [4.013, 5.676, -2.007], [-4.013, 5.676, -2.007], [0.0, 5.676, -2.007], [0.0, 9.932, 0.0], [4.013, 4.257, 0.0], [-4.013, 4.257, 0.0], [0.0, 4.257, 0.0], [2.007, 2.838, 0.0], [-2.007, 2.838, 0.0], [-2.007, 8.514, 0.0], [2.007, 8.514, 0.0], [-6.02, 7.095, 2.007], [6.02, 7.095, 2.007], [-2.007, 7.095, 2.007], [2.007, 7.095, 2.007], [4.013, 5.676, 2.007], [0.0, 5.676, 2.007], [-8.027, 5.676, 2.007], [-4.013, 5.676, 2.007], [4.013, 4.257, 4.013], [0.0, 4.257, 4.013], [0.0, 9.932, 4.013], [-4.013, 4.257, 4.013], [-2.007, 2.838, 4.013], [2.007, 8.514, 4.013], [2.007, 2.838, 4.013], [-2.007, 8.514, 4.013], [6.02, 7.095, 6.02], [2.007, 7.095, 6.02], [-6.02, 7.095, 6.02], [-2.007, 7.095, 6.02], [0.0, 5.676, 6.02], [-4.013, 5.676, 6.02], [4.013, 5.676, 6.02], [0.0, 0.0, 6.02], [-4.005, 4.216, 7.974], [2.006, 8.561, 7.97], [-0.041, 9.896, 7.984], [-1.979, 2.85, 8.008], [-2.038, 8.501, 8.022], [0.017, 4.273, 8.042], [4.017, 4.268, 8.075], [1.986, 2.824, 8.085], [-4.062, 5.573, 9.973], [2.067, 7.231, 9.984], [-2.078, 7.009, 9.959], [0.072, 5.806, 9.964], [-0.12, 11.184, 10.044], [-1.929, 1.532, 10.076], [-6.08, 6.963, 10.062], [3.988, 5.706, 10.138], [-1.502, 2.864, 12.254], [-0.428, 9.972, 12.273], [-2.452, 7.638, 12.28], [2.101, 8.003, 12.337], [0.512, 5.222, 12.287], [-4.065, 4.902, 12.343], [3.066, 3.667, 12.375], [1.456, 1.308, 12.514], [4.692, 5.985, 12.579], [-1.822, 5.169, 13.799], [-0.124, 7.67, 13.82], [-0.954, 0.76, 13.896], [-6.282, 4.594, 13.874], [-3.696, 2.659, 13.888], [0.738, 3.273, 14.061], [5.377, 3.945, 14.031], [-4.441, 7.058, 14.092], [2.521, 5.843, 14.073], [-4.998, 3.62, 14.999], [-2.326, 1.726, 15.003], [-7.627, 5.494, 15.015], [-1.335, 8.595, 15.049], [0.803, 8.964, 15.042], [-0.601, 4.281, 15.051], [-3.067, 6.07, 15.046], [-2.741, 3.931, 15.062], [-0.976, 6.422, 15.082], [1.137, 6.802, 15.06], [2.156, 2.328, 15.123], [3.952, 4.89, 15.112], [-0.111, 1.952, 15.189], [6.21, 5.259, 15.184], [-5.442, 5.785, 15.156], [3.504, 7.123, 15.16], [1.65, 4.552, 15.229], [-3.564, 8.358, 15.224], [-1.428, 2.974, 16.242], [-0.508, 9.91, 16.237], [-4.08, 4.857, 16.235], [2.138, 8.044, 16.236], [3.051, 3.61, 16.274], [-2.27, 7.375, 16.294], [0.336, 5.508, 16.301], [4.837, 6.17, 16.287], [1.257, 1.05, 16.298], [-0.087, 2.034, 17.358], [1.692, 4.555, 17.372], [3.465, 7.096, 17.352], [-5.409, 5.789, 17.36], [-3.628, 8.326, 17.371], [6.176, 5.176, 17.351], [-2.748, 3.931, 17.34], [-0.972, 6.437, 17.38], [0.805, 8.958, 17.34], [-4.986, 3.61, 17.432], [-3.2, 6.11, 17.449], [-1.403, 8.675, 17.452], [-2.291, 1.732, 17.456], [-0.535, 4.212, 17.458], [1.266, 6.777, 17.448], [-7.678, 5.481, 17.455], [2.152, 2.338, 17.451], [3.946, 4.884, 17.448], [-4.538, 7.065, 18.555], [5.273, 3.923, 18.556], [-0.971, 0.767, 18.545], [-1.859, 5.18, 18.567], [-0.081, 7.704, 18.558], [-6.334, 4.545, 18.551], [0.816, 3.286, 18.558], [2.598, 5.818, 18.553], [-3.641, 2.664, 18.545], [2.158, 2.336, 19.665], [3.93, 4.865, 19.657], [-2.31, 1.719, 19.662], [-3.205, 6.12, 19.669], [-1.418, 8.647, 19.667], [-7.658, 5.5, 19.669], [-0.528, 4.224, 19.673], [1.254, 6.756, 19.664], [-4.985, 3.605, 19.659], [-2.754, 3.911, 19.754], [-0.968, 6.44, 19.758], [0.805, 8.969, 19.752], [-0.081, 2.024, 19.757], [1.709, 4.55, 19.752], [3.49, 7.081, 19.743], [-5.433, 5.805, 19.748], [-3.647, 8.334, 19.749], [6.167, 5.184, 19.747], [-2.311, 7.382, 20.859], [-0.527, 9.916, 20.861], [1.269, 1.086, 20.864], [0.365, 5.488, 20.861], [2.147, 8.019, 20.858], [-4.094, 4.862, 20.869], [3.043, 3.601, 20.857], [4.822, 6.126, 20.847], [-1.424, 2.966, 20.87], [-3.657, 8.312, 21.961], [6.168, 5.202, 21.966], [-0.074, 2.027, 21.983], [-0.976, 6.431, 21.966], [0.818, 8.979, 21.965], [-5.408, 5.832, 21.959], [1.702, 4.536, 21.968], [3.504, 7.1, 21.957], [-2.767, 3.906, 21.959], [-0.501, 4.211, 22.062], [1.274, 6.751, 22.043], [-4.975, 3.597, 22.06], [2.158, 2.349, 22.077], [3.935, 4.869, 22.035], [-2.316, 1.7, 22.076], [-3.212, 6.13, 22.063], [-1.435, 8.656, 22.044], [-7.681, 5.518, 22.057]]}}, {"contact_face": "(100)", "contact_strains_percent": [1.9, -3.9], "area_angstrom2": 91.1, "formula": "H90Ge104Nb57", "electron_barrier_eV": 0.42, "hole_barrier_eV": 0.23, "interface_energy_J_per_m2": 1.06, "rough_electron_barriers_at_the_semiconductors_upper_and_lower_faces_from_the_field_in_its_middle_eV": [0.51, 0.33], "k_mesh": [4, 2, 1], "largest_force_eV_per_angstrom": 0.114, "relaxation_settled": true, "thickest_mixed_layer_angstrom": 0.5, "contact_atoms": 147, "contact_atoms_over_3.6_angstrom_from_the_semiconductors": 90, "structure_from_the_learned_potential": {"lattice_angstrom": [[4.013, 5.676, 0.0], [-12.04, 5.676, 0.0], [4.921, 0.345, 39.512]], "species": ["Nb", "Nb", "Nb", "Nb", "Nb", "Nb", "Nb", "Nb", "Nb", "H", "H", "H", "H", "H", "H", "H", "H", "H", "H", "H", "H", "H", "H", "H", "H", "H", "H", "Nb", "Nb", "Nb", "Nb", "Nb", "Nb", "Nb", "Nb", "Nb", "Ge", "Ge", "Ge", "Ge", "Nb", "Ge", "Nb", "Ge", "Ge", "Ge", "Ge", "Ge", "Ge", "Ge", "Ge", "Ge", "Ge", "Ge", "Ge", "Ge", "Ge", "Ge", "Ge", "Ge", "Ge", "Ge", "Ge", "Ge", "Ge", "Ge", "Ge", "Ge", "Ge", "Ge", "Ge", "Ge", "Ge", "Ge", "Ge", "Ge", "Ge", "Ge", "Ge", "Ge", "Ge", "Ge", "Ge", "Ge", "Ge", "Ge", "Ge", "Ge", "Ge", "Ge", "Ge", "Ge", "Ge", "Ge", "Ge", "Ge", "Ge", "Ge", "Ge", "Ge", "Ge", "Ge", "Ge", "Ge", "Ge", "Ge", "Ge", "Ge", "Ge", "Ge", "Ge", "Ge", "Ge", "Ge", "Ge", "Ge", "Ge", "Ge", "Ge", "Ge", "Ge", "Ge", "Ge", "Ge", "Ge", "Ge", "Ge", "Ge", "Ge", "Ge", "Ge", "Ge", "Ge", "Ge", "Ge", "Ge", "Ge", "Nb", "Ge", "Ge", "Ge", "Ge", "Ge", "Nb", "Nb", "Nb", "Nb", "Nb", "Nb", "Nb", "Nb", "Nb", "H", "H", "H", "H", "H", "H", "H", "H", "H", "H", "H", "H", "H", "H", "H", "H", "H", "H", "Nb", "Nb", "Nb", "Nb", "Nb", "Nb", "Nb", "Nb", "Nb", "H", "H", "H", "H", "H", "H", "H", "H", "H", "H", "H", "H", "H", "H", "H", "H", "H", "H", "Nb", "Nb", "Nb", "Nb", "Nb", "Nb", "Nb", "Nb", "Nb", "H", "H", "H", "H", "H", "H", "H", "H", "H", "H", "H", "H", "H", "H", "H", "H", "H", "H", "Nb", "Nb", "Nb", "Nb", "Nb", "Nb", "Nb", "Nb", "Nb", "H", "H", "H", "H", "H", "H", "H", "H", "H", "H", "H", "H", "H", "H", "H", "H", "H", "H"], "cartesian_positions_angstrom": [[-1.572, 1.563, -16.459], [-3.806, 8.312, -16.463], [-4.249, 5.179, -16.451], [-0.663, 7.808, -16.441], [-6.998, 8.926, -16.43], [-7.401, 5.802, -16.419], [-1.102, 4.631, -16.404], [1.979, 3.972, -16.344], [-10.432, 6.527, -16.328], [-5.44, 8.415, -15.364], [2.104, 5.655, -15.341], [-6.727, 10.509, -15.337], [-0.88, 6.239, -15.314], [-5.83, 5.435, -15.333], [-0.0, 1.304, -15.304], [-7.537, 4.191, -15.307], [-4.085, 6.752, -15.291], [-2.232, 8.084, -15.298], [-3.104, 1.961, -15.271], [-2.699, 4.82, -15.266], [-7.227, 7.361, -15.231], [0.454, 4.403, -15.177], [-4.401, 3.636, -15.195], [-1.331, 3.089, -15.192], [-8.501, 9.23, -15.164], [-8.888, 6.134, -15.128], [-10.15, 8.08, -15.116], [3.724, 5.31, -14.316], [-9.191, 4.341, -14.25], [-2.473, 6.457, -14.171], [0.639, 6.085, -14.107], [-5.69, 6.909, -14.079], [0.277, 2.804, -14.025], [-6.027, 3.964, -14.035], [-2.836, 3.41, -13.881], [-8.593, 7.711, -13.824], [-1.463, 1.386, -12.559], [-4.189, 5.309, -12.509], [-0.852, 7.772, -12.52], [-7.631, 5.467, -12.475], [-10.468, 5.968, -12.44], [-0.877, 4.699, -12.452], [-3.595, 8.095, -12.275], [-6.317, 8.589, -12.147], [-8.405, 9.814, -11.949], [1.546, 2.949, -11.75], [-4.029, 5.804, -10.152], [-0.178, 5.563, -10.163], [-2.074, 1.239, -10.148], [-1.954, 7.284, -10.132], [-7.948, 5.782, -10.074], [-5.971, 7.307, -10.008], [-10.105, 7.03, -9.889], [-8.091, 11.22, -9.886], [-2.049, 2.765, -8.129], [-3.974, 4.318, -8.106], [-7.964, 4.304, -8.06], [-0.092, 4.248, -8.067], [-5.966, 2.886, -8.039], [1.936, 2.855, -7.97], [-5.957, 8.572, -7.96], [-8.025, 9.834, -7.925], [-6.02, 7.095, -6.02], [-2.007, 7.095, -6.02], [-10.033, 7.095, -6.02], [-2.007, 1.419, -6.02], [-8.027, 5.676, -6.02], [-4.013, 5.676, -6.02], [0.0, 0.0, -6.02], [0.0, 5.676, -6.02], [-8.027, 4.257, -4.013], [-4.013, 4.257, -4.013], [-8.027, 9.932, -4.013], [0.0, 4.257, -4.013], [-6.02, 8.514, -4.013], [-6.02, 2.838, -4.013], [2.007, 2.838, -4.013], [-2.007, 2.838, -4.013], [-6.02, 7.095, -2.007], [-2.007, 7.095, -2.007], [-10.033, 7.095, -2.007], [-2.007, 1.419, -2.007], [-8.027, 5.676, -2.007], [-4.013, 5.676, -2.007], [0.0, 0.0, -2.007], [0.0, 5.676, -2.007], [-8.027, 4.257, 0.0], [-4.013, 4.257, 0.0], [-8.027, 9.932, 0.0], [0.0, 4.257, 0.0], [-6.02, 8.514, 0.0], [-6.02, 2.838, 0.0], [2.007, 2.838, 0.0], [-2.007, 2.838, 0.0], [-6.02, 7.095, 2.007], [-2.007, 7.095, 2.007], [-10.033, 7.095, 2.007], [-2.007, 1.419, 2.007], [-8.027, 5.676, 2.007], [-4.013, 5.676, 2.007], [0.0, 0.0, 2.007], [0.0, 5.676, 2.007], [-8.027, 4.257, 4.013], [-4.013, 4.257, 4.013], [-8.027, 9.932, 4.013], [0.0, 4.257, 4.013], [-6.02, 8.514, 4.013], [-6.02, 2.838, 4.013], [2.007, 2.838, 4.013], [-2.007, 2.838, 4.013], [-6.02, 7.095, 6.02], [-2.007, 7.095, 6.02], [-10.033, 7.095, 6.02], [-2.007, 1.419, 6.02], [-8.027, 5.676, 6.02], [-4.013, 5.676, 6.02], [0.0, 0.0, 6.02], [0.0, 5.676, 6.02], [-5.978, 8.636, 7.931], [-0.078, 4.157, 7.99], [1.987, 2.831, 8.006], [-5.986, 2.886, 8.033], [-8.03, 9.927, 8.055], [-7.963, 4.331, 8.056], [-3.991, 4.303, 8.083], [-2.065, 2.748, 8.079], [-2.077, 1.093, 9.927], [-6.024, 7.419, 9.994], [-7.928, 5.858, 10.01], [-0.218, 5.463, 10.046], [-1.989, 7.206, 10.082], [-4.102, 5.85, 10.055], [-10.112, 7.102, 10.05], [-8.05, 11.075, 10.285], [1.935, 3.252, 11.967], [-6.532, 8.508, 12.214], [-1.016, 4.401, 12.264], [-3.74, 7.94, 12.348], [-7.335, 5.204, 12.311], [-1.555, 1.375, 12.272], [-4.235, 5.075, 12.331], [-0.964, 7.487, 12.413], [-10.308, 6.328, 12.569], [-8.276, 10.483, 13.207], [-2.995, 3.12, 13.711], [0.735, 5.688, 13.759], [-8.439, 7.479, 13.844], [0.247, 2.478, 13.866], [-5.613, 6.702, 13.989], [-5.968, 3.675, 14.013], [-5.153, 9.975, 13.985], [-2.436, 6.104, 14.092], [2.362, 5.212, 14.764], [-0.014, 0.776, 14.828], [-8.433, 9.153, 14.847], [-6.848, 10.33, 14.901], [-1.419, 2.75, 14.941], [-3.14, 1.543, 14.97], [-10.146, 7.801, 14.937], [0.488, 4.095, 14.95], [-5.368, 8.347, 15.083], [-0.752, 5.853, 15.08], [-8.857, 5.944, 15.068], [-4.383, 3.315, 15.12], [-7.579, 3.993, 15.146], [-2.708, 4.462, 15.131], [-2.208, 7.748, 15.168], [-4.051, 6.45, 15.186], [-7.098, 7.122, 15.182], [-5.81, 5.201, 15.237], [2.06, 3.721, 16.06], [-1.557, 1.106, 16.061], [-10.513, 6.221, 16.087], [-6.941, 8.787, 16.162], [-3.81, 8.076, 16.233], [-1.072, 4.247, 16.187], [-0.615, 7.424, 16.242], [-4.233, 4.87, 16.312], [-7.391, 5.563, 16.304], [-5.808, 5.243, 17.43], [-2.217, 7.756, 17.375], [-2.619, 4.573, 17.376], [-9.001, 5.917, 17.357], [-5.402, 8.406, 17.361], [-0.018, 0.828, 17.273], [-8.494, 9.066, 17.321], [0.972, 7.117, 17.338], [0.525, 3.978, 17.294], [-0.885, 5.83, 17.36], [-1.358, 2.655, 17.304], [2.251, 5.253, 17.288], [-4.029, 6.494, 17.4], [-4.476, 3.298, 17.434], [-7.116, 7.196, 17.369], [-7.603, 3.962, 17.403], [-10.221, 7.805, 17.268], [-6.695, 10.354, 17.315], [-5.16, 10.0, 18.486], [-5.585, 6.841, 18.523], [-6.05, 3.656, 18.534], [-8.245, 10.638, 18.451], [-8.694, 7.491, 18.469], [0.698, 5.544, 18.452], [0.24, 2.402, 18.402], [-2.453, 6.169, 18.492], [-2.879, 3.006, 18.495], [-7.621, 4.007, 19.676], [-4.016, 6.487, 19.666], [-4.457, 3.341, 19.652], [-6.707, 10.332, 19.645], [-7.147, 7.173, 19.671], [2.249, 5.257, 19.618], [-10.263, 7.793, 19.6], [-0.87, 5.855, 19.617], [-1.298, 2.698, 19.608], [-2.696, 4.593, 19.653], [0.888, 7.106, 19.638], [0.465, 3.96, 19.6], [-5.816, 5.251, 19.68], [-2.26, 7.74, 19.655], [-8.91, 5.907, 19.639], [-5.353, 8.424, 19.652], [0.011, 0.856, 19.616], [-8.434, 9.064, 19.626], [-6.886, 8.757, 20.821], [-7.372, 5.595, 20.831], [-3.817, 8.081, 20.81], [2.029, 3.686, 20.766], [-10.468, 6.233, 20.789], [-1.104, 4.282, 20.76], [-1.552, 1.145, 20.79], [-4.262, 4.912, 20.828], [-0.687, 7.427, 20.784], [-5.345, 8.427, 21.988], [-5.816, 5.258, 21.994], [-2.254, 7.706, 21.923], [-8.446, 9.125, 21.91], [-8.933, 5.923, 21.972], [0.463, 3.993, 21.873], [0.018, 0.875, 21.926], [-2.664, 4.58, 21.909], [0.879, 7.09, 21.894], [-4.5, 3.314, 21.94], [-0.91, 5.846, 21.916], [-1.317, 2.717, 21.91], [-7.633, 4.0, 21.945], [-4.026, 6.49, 21.948], [-6.658, 10.349, 21.951], [-7.084, 7.169, 21.975], [2.261, 5.246, 21.928], [-10.256, 7.806, 21.912]]}, "structure_relaxed_in_r2scan": {"lattice_angstrom": [[4.013, 5.676, 0.0], [-12.04, 5.676, 0.0], [4.96, 0.402, 39.399]], "species": ["Nb", "Nb", "Nb", "Nb", "Nb", "Nb", "Nb", "Nb", "Nb", "H", "H", "H", "H", "H", "H", "H", "H", "H", "H", "H", "H", "H", "H", "H", "H", "H", "H", "Nb", "Nb", "Nb", "Nb", "Nb", "Nb", "Nb", "Nb", "Nb", "Ge", "Ge", "Ge", "Ge", "Nb", "Ge", "Nb", "Ge", "Ge", "Ge", "Ge", "Ge", "Ge", "Ge", "Ge", "Ge", "Ge", "Ge", "Ge", "Ge", "Ge", "Ge", "Ge", "Ge", "Ge", "Ge", "Ge", "Ge", "Ge", "Ge", "Ge", "Ge", "Ge", "Ge", "Ge", "Ge", "Ge", "Ge", "Ge", "Ge", "Ge", "Ge", "Ge", "Ge", "Ge", "Ge", "Ge", "Ge", "Ge", "Ge", "Ge", "Ge", "Ge", "Ge", "Ge", "Ge", "Ge", "Ge", "Ge", "Ge", "Ge", "Ge", "Ge", "Ge", "Ge", "Ge", "Ge", "Ge", "Ge", "Ge", "Ge", "Ge", "Ge", "Ge", "Ge", "Ge", "Ge", "Ge", "Ge", "Ge", "Ge", "Ge", "Ge", "Ge", "Ge", "Ge", "Ge", "Ge", "Ge", "Ge", "Ge", "Ge", "Ge", "Ge", "Ge", "Ge", "Ge", "Ge", "Ge", "Ge", "Ge", "Nb", "Ge", "Ge", "Ge", "Ge", "Ge", "Nb", "Nb", "Nb", "Nb", "Nb", "Nb", "Nb", "Nb", "Nb", "H", "H", "H", "H", "H", "H", "H", "H", "H", "H", "H", "H", "H", "H", "H", "H", "H", "H", "Nb", "Nb", "Nb", "Nb", "Nb", "Nb", "Nb", "Nb", "Nb", "H", "H", "H", "H", "H", "H", "H", "H", "H", "H", "H", "H", "H", "H", "H", "H", "H", "H", "Nb", "Nb", "Nb", "Nb", "Nb", "Nb", "Nb", "Nb", "Nb", "H", "H", "H", "H", "H", "H", "H", "H", "H", "H", "H", "H", "H", "H", "H", "H", "H", "H", "Nb", "Nb", "Nb", "Nb", "Nb", "Nb", "Nb", "Nb", "Nb", "H", "H", "H", "H", "H", "H", "H", "H", "H", "H", "H", "H", "H", "H", "H", "H", "H", "H"], "cartesian_positions_angstrom": [[-1.625, 1.478, -16.377], [-3.866, 8.276, -16.435], [-4.313, 5.124, -16.392], [-0.722, 7.747, -16.417], [-7.031, 8.912, -16.386], [-7.446, 5.777, -16.357], [-1.172, 4.58, -16.366], [1.929, 3.964, -16.285], [-10.523, 6.452, -16.338], [-5.462, 8.424, -15.298], [2.08, 5.604, -15.227], [-6.774, 10.494, -15.309], [-0.981, 6.197, -15.294], [-5.882, 5.405, -15.265], [-0.053, 1.204, -15.255], [-7.612, 4.151, -15.265], [-4.148, 6.708, -15.281], [-2.292, 8.053, -15.285], [-3.163, 1.92, -15.214], [-2.745, 4.79, -15.213], [-7.263, 7.344, -15.178], [0.389, 4.311, -15.147], [-4.47, 3.592, -15.128], [-1.371, 3.042, -15.138], [-8.54, 9.205, -15.124], [-8.964, 6.119, -15.134], [-10.209, 8.02, -15.126], [3.734, 5.238, -14.247], [-9.26, 4.351, -14.231], [-2.56, 6.455, -14.195], [0.524, 6.015, -14.153], [-5.693, 6.902, -14.069], [0.246, 2.676, -14.041], [-6.117, 3.903, -14.03], [-2.877, 3.356, -13.872], [-8.669, 7.675, -13.847], [-1.527, 1.308, -12.576], [-4.204, 5.234, -12.49], [-0.925, 7.73, -12.511], [-7.64, 5.412, -12.472], [-10.448, 5.818, -12.286], [-0.83, 4.58, -12.414], [-3.647, 7.987, -12.235], [-6.397, 8.579, -12.187], [-8.508, 9.805, -11.891], [1.506, 2.832, -11.777], [-4.059, 5.802, -10.118], [-0.146, 5.505, -10.144], [-2.061, 1.217, -10.143], [-1.947, 7.205, -10.121], [-7.961, 5.818, -10.052], [-5.977, 7.342, -10.008], [-10.123, 7.05, -9.833], [-8.098, 11.206, -9.827], [-2.045, 2.76, -8.128], [-3.98, 4.304, -8.084], [-7.962, 4.316, -8.059], [-0.078, 4.235, -8.04], [-5.979, 2.871, -8.059], [1.95, 2.868, -7.933], [-5.943, 8.573, -7.945], [-8.008, 9.825, -7.894], [-6.02, 7.095, -6.02], [-2.007, 7.095, -6.02], [-10.033, 7.095, -6.02], [-2.007, 1.419, -6.02], [-8.027, 5.676, -6.02], [-4.013, 5.676, -6.02], [0.0, 0.0, -6.02], [0.0, 5.676, -6.02], [-8.027, 4.257, -4.013], [-4.013, 4.257, -4.013], [-8.027, 9.932, -4.013], [0.0, 4.257, -4.013], [-6.02, 8.514, -4.013], [-6.02, 2.838, -4.013], [2.007, 2.838, -4.013], [-2.007, 2.838, -4.013], [-6.02, 7.095, -2.007], [-2.007, 7.095, -2.007], [-10.033, 7.095, -2.007], [-2.007, 1.419, -2.007], [-8.027, 5.676, -2.007], [-4.013, 5.676, -2.007], [0.0, 0.0, -2.007], [0.0, 5.676, -2.007], [-8.027, 4.257, 0.0], [-4.013, 4.257, 0.0], [-8.027, 9.932, 0.0], [0.0, 4.257, 0.0], [-6.02, 8.514, 0.0], [-6.02, 2.838, 0.0], [2.007, 2.838, 0.0], [-2.007, 2.838, 0.0], [-6.02, 7.095, 2.007], [-2.007, 7.095, 2.007], [-10.033, 7.095, 2.007], [-2.007, 1.419, 2.007], [-8.027, 5.676, 2.007], [-4.013, 5.676, 2.007], [0.0, 0.0, 2.007], [0.0, 5.676, 2.007], [-8.027, 4.257, 4.013], [-4.013, 4.257, 4.013], [-8.027, 9.932, 4.013], [0.0, 4.257, 4.013], [-6.02, 8.514, 4.013], [-6.02, 2.838, 4.013], [2.007, 2.838, 4.013], [-2.007, 2.838, 4.013], [-6.02, 7.095, 6.02], [-2.007, 7.095, 6.02], [-10.033, 7.095, 6.02], [-2.007, 1.419, 6.02], [-8.027, 5.676, 6.02], [-4.013, 5.676, 6.02], [0.0, 0.0, 6.02], [0.0, 5.676, 6.02], [-5.976, 8.635, 7.908], [-0.044, 4.164, 7.988], [2.004, 2.823, 7.992], [-5.992, 2.87, 8.031], [-8.024, 9.93, 8.048], [-7.962, 4.319, 8.043], [-3.988, 4.278, 8.038], [-2.041, 2.75, 8.079], [-2.045, 1.115, 9.949], [-6.019, 7.386, 9.947], [-7.946, 5.851, 9.98], [-0.16, 5.432, 10.069], [-1.961, 7.14, 10.042], [-4.101, 5.81, 10.01], [-10.117, 7.064, 9.981], [-8.026, 11.09, 10.244], [1.861, 3.047, 11.887], [-6.566, 8.483, 12.147], [-0.924, 4.411, 12.32], [-3.796, 7.852, 12.155], [-7.486, 5.152, 12.285], [-1.614, 1.301, 12.32], [-4.25, 5.068, 12.315], [-0.994, 7.559, 12.38], [-10.357, 6.207, 12.654], [-8.356, 10.372, 13.053], [-2.979, 3.177, 13.681], [0.652, 5.748, 13.937], [-8.499, 7.452, 13.897], [0.228, 2.463, 13.93], [-5.665, 6.666, 13.953], [-6.095, 3.692, 13.965], [-5.212, 9.848, 14.028], [-2.548, 6.196, 14.046], [2.348, 5.259, 14.768], [-0.036, 0.842, 14.918], [-8.457, 9.138, 14.823], [-6.822, 10.294, 14.977], [-1.423, 2.824, 14.929], [-3.172, 1.672, 14.997], [-10.16, 7.821, 14.948], [0.443, 4.105, 14.943], [-5.4, 8.254, 15.106], [-0.908, 5.945, 15.058], [-8.876, 5.856, 15.04], [-4.464, 3.364, 15.009], [-7.629, 3.945, 15.132], [-2.73, 4.557, 15.057], [-2.287, 7.796, 15.134], [-4.118, 6.478, 15.151], [-7.12, 7.099, 15.159], [-5.845, 5.181, 15.166], [2.006, 3.739, 16.025], [-1.588, 1.196, 16.084], [-10.496, 6.244, 16.077], [-6.958, 8.733, 16.19], [-3.852, 8.063, 16.266], [-1.122, 4.337, 16.166], [-0.691, 7.492, 16.226], [-4.272, 4.894, 16.255], [-7.396, 5.539, 16.276], [-5.822, 5.25, 17.384], [-2.256, 7.768, 17.361], [-2.665, 4.614, 17.329], [-8.994, 5.92, 17.311], [-5.428, 8.408, 17.366], [-0.02, 0.858, 17.221], [-8.536, 9.082, 17.261], [0.901, 7.158, 17.285], [0.474, 4.018, 17.246], [-0.905, 5.896, 17.326], [-1.355, 2.744, 17.257], [2.227, 5.294, 17.217], [-4.059, 6.477, 17.388], [-4.479, 3.346, 17.379], [-7.158, 7.152, 17.343], [-7.611, 3.963, 17.388], [-10.262, 7.836, 17.223], [-6.723, 10.356, 17.266], [-5.176, 10.013, 18.469], [-5.618, 6.831, 18.514], [-6.04, 3.67, 18.498], [-8.27, 10.648, 18.407], [-8.734, 7.489, 18.432], [0.675, 5.58, 18.424], [0.22, 2.432, 18.388], [-2.467, 6.191, 18.482], [-2.895, 3.042, 18.453], [-7.627, 4.007, 19.636], [-4.032, 6.514, 19.64], [-4.46, 3.347, 19.617], [-6.738, 10.331, 19.601], [-7.19, 7.181, 19.632], [2.228, 5.26, 19.571], [-10.284, 7.805, 19.571], [-0.88, 5.873, 19.589], [-1.318, 2.731, 19.574], [-2.69, 4.609, 19.618], [0.865, 7.141, 19.595], [0.45, 3.989, 19.566], [-5.824, 5.249, 19.652], [-2.278, 7.768, 19.633], [-8.934, 5.92, 19.601], [-5.373, 8.433, 19.628], [-0.005, 0.866, 19.563], [-8.464, 9.068, 19.58], [-6.92, 8.759, 20.775], [-7.387, 5.597, 20.783], [-3.827, 8.098, 20.793], [2.017, 3.694, 20.728], [-10.495, 6.228, 20.733], [-1.111, 4.309, 20.74], [-1.568, 1.152, 20.721], [-4.251, 4.926, 20.78], [-0.712, 7.437, 20.753], [-5.371, 8.463, 21.963], [-5.822, 5.26, 21.918], [-2.269, 7.737, 21.906], [-8.476, 9.103, 21.893], [-8.951, 5.942, 21.927], [0.459, 4.006, 21.841], [-0.012, 0.872, 21.867], [-2.669, 4.608, 21.884], [0.867, 7.092, 21.856], [-4.514, 3.335, 21.889], [-0.926, 5.871, 21.901], [-1.343, 2.723, 21.859], [-7.648, 4.024, 21.921], [-4.034, 6.506, 21.916], [-6.677, 10.354, 21.918], [-7.134, 7.177, 21.921], [2.231, 5.271, 21.884], [-10.256, 7.805, 21.873]]}}, {"contact_face": "(111)", "contact_strains_percent": [1.9, -0.1], "area_angstrom2": 91.1, "formula": "H96Ge104Nb51", "electron_barrier_eV": 0.55, "hole_barrier_eV": 0.1, "interface_energy_J_per_m2": 1.07, "rough_electron_barriers_at_the_semiconductors_upper_and_lower_faces_from_the_field_in_its_middle_eV": [0.42, 0.69], "k_mesh": [6, 2, 1], "largest_force_eV_per_angstrom": 0.048, "relaxation_settled": true, "thickest_mixed_layer_angstrom": 0.4, "contact_atoms": 147, "contact_atoms_over_3.6_angstrom_from_the_semiconductors": 96, "structure_from_the_learned_potential": {"lattice_angstrom": [[0.0, 5.676, 0.0], [-16.053, 0.0, 0.0], [-4.831, 1.351, 39.477]], "species": ["Nb", "Nb", "Nb", "Nb", "Nb", "Nb", "Nb", "Nb", "Nb", "Nb", "H", "H", "H", "H", "H", "H", "H", "H", "H", "H", "H", "H", "H", "H", "H", "H", "H", "H", "H", "H", "Nb", "Nb", "Nb", "Nb", "Nb", "Nb", "Nb", "Nb", "Nb", "Nb", "H", "H", "H", "H", "H", "H", "H", "H", "Ge", "Ge", "Ge", "Ge", "Ge", "Ge", "Ge", "Ge", "Ge", "Ge", "Ge", "Ge", "Ge", "Ge", "Ge", "Ge", "Ge", "Ge", "Ge", "Ge", "Ge", "Ge", "Ge", "Ge", "Ge", "Ge", "Ge", "Ge", "Ge", "Ge", "Ge", "Ge", "Ge", "Ge", "Ge", "Ge", "Ge", "Ge", "Ge", "Ge", "Ge", "Ge", "Ge", "Ge", "Ge", "Ge", "Ge", "Ge", "Ge", "Ge", "Ge", "Ge", "Ge", "Ge", "Ge", "Ge", "Ge", "Ge", "Ge", "Ge", "Ge", "Ge", "Ge", "Ge", "Ge", "Ge", "Ge", "Ge", "Ge", "Ge", "Ge", "Ge", "Ge", "Ge", "Ge", "Ge", "Ge", "Ge", "Ge", "Ge", "Ge", "Ge", "Ge", "Ge", "Ge", "Ge", "Ge", "Ge", "Ge", "Ge", "Ge", "Ge", "Ge", "Ge", "Ge", "Ge", "Ge", "Ge", "Ge", "Ge", "Ge", "Nb", "Ge", "Ge", "Ge", "H", "H", "H", "H", "H", "H", "H", "H", "Nb", "Nb", "Nb", "Nb", "Nb", "Nb", "Nb", "Nb", "Nb", "Nb", "H", "H", "H", "H", "H", "H", "H", "H", "H", "H", "H", "H", "H", "H", "H", "H", "H", "H", "H", "H", "Nb", "Nb", "Nb", "Nb", "Nb", "Nb", "Nb", "Nb", "Nb", "Nb", "H", "H", "H", "H", "H", "H", "H", "H", "H", "H", "H", "H", "H", "H", "H", "H", "H", "H", "H", "H", "Nb", "Nb", "Nb", "Nb", "Nb", "Nb", "Nb", "Nb", "Nb", "Nb", "H", "H", "H", "H", "H", "H", "H", "H", "H", "H", "H", "H", "H", "H", "H", "H", "H", "H", "H", "H"], "cartesian_positions_angstrom": [[-13.259, 0.234, -17.171], [-6.781, 0.212, -17.239], [-10.016, 0.204, -17.211], [-8.392, 3.035, -17.219], [-5.157, 3.063, -17.155], [-11.637, 3.049, -17.173], [-14.888, 3.089, -17.094], [-0.422, 0.302, -17.011], [-3.576, 0.284, -17.053], [-2.001, 3.158, -16.988], [-8.388, 4.92, -16.664], [-11.639, 4.936, -16.631], [-5.191, 4.952, -16.587], [-14.855, 4.978, -16.533], [-6.779, 2.087, -16.626], [-13.255, 2.114, -16.581], [-10.008, 2.088, -16.618], [-0.419, 2.162, -16.351], [-3.582, 2.142, -16.388], [-2.0, 5.017, -16.309], [-6.683, 0.204, -15.279], [-13.334, 0.216, -15.216], [-5.033, 3.046, -15.202], [-15.0, 3.06, -15.143], [-10.006, 0.212, -15.238], [-8.347, 3.025, -15.249], [-11.664, 3.03, -15.206], [-0.544, 0.293, -15.065], [-1.994, 3.118, -15.065], [-3.433, 0.29, -15.104], [-5.024, 4.946, -14.634], [-15.002, 4.964, -14.584], [-8.331, 4.96, -14.672], [-11.681, 4.972, -14.644], [-6.671, 2.072, -14.629], [-13.354, 2.092, -14.593], [-10.001, 2.085, -14.612], [-0.514, 2.164, -14.303], [-3.482, 2.152, -14.331], [-1.999, 4.899, -14.265], [-6.696, 3.991, -14.296], [-13.326, 4.011, -14.273], [-10.005, 4.021, -14.225], [-8.336, 1.148, -13.956], [-11.667, 1.164, -13.944], [-14.911, 1.105, -13.842], [-5.126, 1.079, -13.871], [-2.005, 1.02, -13.597], [-4.05, 4.318, -12.225], [-16.026, 4.322, -12.212], [-2.013, 2.874, -12.098], [-6.144, 2.825, -12.108], [-13.921, 2.836, -12.087], [-8.127, 4.346, -12.072], [-11.928, 4.35, -12.054], [-10.026, 2.764, -12.007], [-0.009, 5.668, -10.095], [-4.012, 5.664, -10.103], [-2.012, 1.424, -10.064], [-6.007, 1.42, -10.076], [-14.06, 1.418, -10.066], [-8.026, 0.016, -10.028], [-12.036, 0.022, -10.017], [-10.029, 1.42, -9.989], [-4.011, 4.268, -8.058], [-0.003, 4.268, -8.055], [-6.007, 2.823, -8.047], [-2.007, 2.837, -8.037], [-14.057, 2.826, -8.043], [-8.009, 4.263, -8.031], [-12.05, 4.262, -8.027], [-10.029, 2.852, -8.012], [-14.047, 1.419, -6.02], [-10.033, 1.419, -6.02], [-6.02, 1.419, -6.02], [-2.007, 1.419, -6.02], [-12.04, 0.0, -6.02], [-8.027, 0.0, -6.02], [-4.013, 0.0, -6.02], [0.0, 0.0, -6.02], [-12.04, 4.257, -4.013], [-8.027, 4.257, -4.013], [-4.013, 4.257, -4.013], [0.0, 4.257, -4.013], [-10.033, 2.838, -4.013], [-6.02, 2.838, -4.013], [-2.007, 2.838, -4.013], [-14.047, 2.838, -4.013], [-10.033, 1.419, -2.007], [-6.02, 1.419, -2.007], [-2.007, 1.419, -2.007], [-14.047, 1.419, -2.007], [-8.027, 0.0, -2.007], [-4.013, 0.0, -2.007], [0.0, 0.0, -2.007], [-12.04, 0.0, -2.007], [-8.027, 4.257, 0.0], [-4.013, 4.257, 0.0], [0.0, 4.257, 0.0], [-12.04, 4.257, 0.0], [-6.02, 2.838, 0.0], [-2.007, 2.838, 0.0], [-14.047, 2.838, 0.0], [-10.033, 2.838, 0.0], [-6.02, 1.419, 2.007], [-2.007, 1.419, 2.007], [-14.047, 1.419, 2.007], [-10.033, 1.419, 2.007], [-4.013, 0.0, 2.007], [0.0, 0.0, 2.007], [-12.04, 0.0, 2.007], [-8.027, 0.0, 2.007], [-4.013, 4.257, 4.013], [0.0, 4.257, 4.013], [-12.04, 4.257, 4.013], [-8.027, 4.257, 4.013], [-2.007, 2.838, 4.013], [-14.047, 2.838, 4.013], [-10.033, 2.838, 4.013], [-6.02, 2.838, 4.013], [-2.007, 1.419, 6.02], [-14.047, 1.419, 6.02], [-10.033, 1.419, 6.02], [-6.02, 1.419, 6.02], [0.0, 0.0, 6.02], [-12.04, 0.0, 6.02], [-8.027, 0.0, 6.02], [-4.013, 0.0, 6.02], [-2.031, 2.862, 7.995], [-14.022, 2.908, 7.986], [-4.053, 4.235, 8.004], [-16.059, 4.27, 8.015], [-8.025, 4.273, 8.061], [-6.053, 2.794, 8.058], [-11.988, 4.268, 8.074], [-9.995, 2.815, 8.076], [-0.034, 0.112, 9.937], [-2.077, 1.429, 9.954], [-4.033, 5.631, 10.004], [-6.049, 1.328, 10.053], [-14.024, 1.596, 10.029], [-12.025, 0.035, 10.103], [-8.046, 5.563, 10.172], [-9.991, 1.44, 10.146], [-0.387, 4.392, 11.916], [-4.004, 4.267, 12.021], [-2.148, 2.668, 12.046], [-5.829, 2.617, 12.132], [-7.944, 3.997, 12.189], [-14.083, 0.174, 12.247], [-14.37, 3.077, 12.247], [-9.954, 2.403, 12.444], [-11.548, 5.356, 12.512], [-8.442, 5.659, 13.916], [-5.354, 5.679, 13.985], [-2.068, 5.67, 13.99], [-14.754, 5.533, 14.045], [-13.095, 2.563, 14.115], [-3.718, 2.827, 14.221], [-0.386, 2.763, 14.169], [-6.974, 2.765, 14.305], [-9.938, 4.41, 14.294], [-11.537, 1.544, 14.422], [-13.133, 4.432, 14.494], [-0.404, 4.692, 14.57], [-6.955, 4.667, 14.661], [-14.791, 1.748, 14.552], [-3.724, 4.758, 14.653], [-2.051, 1.881, 14.631], [-5.352, 1.854, 14.694], [-8.55, 1.728, 14.711], [-11.481, 3.464, 15.08], [-10.047, 0.553, 15.181], [-0.404, 0.869, 15.187], [-2.056, 3.779, 15.221], [-14.845, 3.644, 15.172], [-13.17, 0.659, 15.154], [-3.681, 0.929, 15.286], [-5.308, 3.742, 15.327], [-6.905, 0.832, 15.353], [-8.475, 3.61, 15.323], [-9.999, 4.484, 16.417], [-11.614, 1.609, 16.43], [-13.214, 4.47, 16.485], [-0.403, 4.557, 16.562], [-6.834, 4.594, 16.666], [-14.831, 1.67, 16.545], [-2.019, 1.756, 16.616], [-3.638, 4.619, 16.652], [-5.242, 1.779, 16.691], [-8.426, 1.706, 16.672], [-11.59, 3.49, 17.045], [-10.033, 0.676, 17.129], [-13.22, 0.68, 17.076], [-2.021, 3.636, 17.174], [-0.412, 0.761, 17.142], [-14.852, 3.564, 17.114], [-3.624, 0.824, 17.242], [-5.235, 3.657, 17.277], [-8.432, 3.599, 17.242], [-6.822, 0.785, 17.296], [-14.846, 5.44, 17.731], [-13.227, 2.563, 17.698], [-2.015, 5.499, 17.81], [-0.411, 2.633, 17.765], [-5.203, 5.522, 17.909], [-3.613, 2.693, 17.856], [-8.43, 5.472, 17.858], [-6.825, 2.667, 17.91], [-11.634, 5.361, 17.706], [-10.021, 2.554, 17.769], [-2.008, 3.559, 19.139], [-0.4, 0.696, 19.102], [-5.223, 3.615, 19.238], [-3.614, 0.752, 19.2], [-8.426, 3.571, 19.205], [-6.827, 0.773, 19.252], [-11.64, 3.486, 19.028], [-10.032, 0.688, 19.105], [-14.845, 3.509, 19.074], [-13.242, 0.65, 19.044], [-3.623, 2.631, 19.806], [-2.01, 5.432, 19.761], [-6.825, 2.653, 19.862], [-5.225, 5.491, 19.861], [-10.037, 2.568, 19.718], [-8.433, 5.452, 19.812], [-13.243, 2.528, 19.66], [-11.639, 5.358, 19.67], [-0.402, 2.574, 19.72], [-14.849, 5.381, 19.686], [-0.403, 4.444, 20.346], [-14.849, 1.579, 20.31], [-3.613, 4.503, 20.426], [-2.011, 1.63, 20.359], [-6.827, 4.526, 20.506], [-5.215, 1.686, 20.494], [-10.037, 4.442, 20.358], [-8.439, 1.654, 20.444], [-13.244, 4.401, 20.296], [-11.638, 1.562, 20.285], [-3.65, 2.57, 21.761], [-2.034, 5.369, 21.716], [-6.827, 2.642, 21.833], [-5.246, 5.46, 21.817], [-9.997, 2.544, 21.682], [-8.406, 5.439, 21.769], [-13.237, 2.51, 21.625], [-11.609, 5.346, 21.633], [-0.408, 2.526, 21.678], [-14.847, 5.343, 21.652]]}, "structure_relaxed_in_r2scan": {"lattice_angstrom": [[0.0, 5.676, 0.0], [-16.053, 0.0, 0.0], [-4.829, 1.454, 39.424]], "species": ["Nb", "Nb", "Nb", "Nb", "Nb", "Nb", "Nb", "Nb", "Nb", "Nb", "H", "H", "H", "H", "H", "H", "H", "H", "H", "H", "H", "H", "H", "H", "H", "H", "H", "H", "H", "H", "Nb", "Nb", "Nb", "Nb", "Nb", "Nb", "Nb", "Nb", "Nb", "Nb", "H", "H", "H", "H", "H", "H", "H", "H", "Ge", "Ge", "Ge", "Ge", "Ge", "Ge", "Ge", "Ge", "Ge", "Ge", "Ge", "Ge", "Ge", "Ge", "Ge", "Ge", "Ge", "Ge", "Ge", "Ge", "Ge", "Ge", "Ge", "Ge", "Ge", "Ge", "Ge", "Ge", "Ge", "Ge", "Ge", "Ge", "Ge", "Ge", "Ge", "Ge", "Ge", "Ge", "Ge", "Ge", "Ge", "Ge", "Ge", "Ge", "Ge", "Ge", "Ge", "Ge", "Ge", "Ge", "Ge", "Ge", "Ge", "Ge", "Ge", "Ge", "Ge", "Ge", "Ge", "Ge", "Ge", "Ge", "Ge", "Ge", "Ge", "Ge", "Ge", "Ge", "Ge", "Ge", "Ge", "Ge", "Ge", "Ge", "Ge", "Ge", "Ge", "Ge", "Ge", "Ge", "Ge", "Ge", "Ge", "Ge", "Ge", "Ge", "Ge", "Ge", "Ge", "Ge", "Ge", "Ge", "Ge", "Ge", "Ge", "Ge", "Ge", "Ge", "Ge", "Ge", "Ge", "Nb", "Ge", "Ge", "Ge", "H", "H", "H", "H", "H", "H", "H", "H", "Nb", "Nb", "Nb", "Nb", "Nb", "Nb", "Nb", "Nb", "Nb", "Nb", "H", "H", "H", "H", "H", "H", "H", "H", "H", "H", "H", "H", "H", "H", "H", "H", "H", "H", "H", "H", "Nb", "Nb", "Nb", "Nb", "Nb", "Nb", "Nb", "Nb", "Nb", "Nb", "H", "H", "H", "H", "H", "H", "H", "H", "H", "H", "H", "H", "H", "H", "H", "H", "H", "H", "H", "H", "Nb", "Nb", "Nb", "Nb", "Nb", "Nb", "Nb", "Nb", "Nb", "Nb", "H", "H", "H", "H", "H", "H", "H", "H", "H", "H", "H", "H", "H", "H", "H", "H", "H", "H", "H", "H"], "cartesian_positions_angstrom": [[-13.229, 0.278, -17.131], [-6.794, 0.236, -17.177], [-10.007, 0.287, -17.17], [-8.396, 3.1, -17.151], [-5.164, 3.041, -17.08], [-11.62, 3.13, -17.122], [-14.864, 3.083, -17.032], [-0.405, 0.231, -16.976], [-3.574, 0.203, -17.005], [-1.993, 3.068, -16.891], [-8.409, 4.974, -16.567], [-11.613, 5.002, -16.549], [-5.206, 4.915, -16.537], [-14.821, 4.958, -16.504], [-6.798, 2.115, -16.554], [-13.225, 2.158, -16.52], [-10.01, 2.169, -16.54], [-0.389, 2.101, -16.287], [-3.59, 2.073, -16.32], [-1.988, 4.938, -16.265], [-6.748, 0.255, -15.198], [-13.28, 0.293, -15.158], [-5.134, 3.048, -15.102], [-14.908, 3.086, -15.062], [-10.008, 0.341, -15.156], [-8.399, 3.137, -15.152], [-11.621, 3.159, -15.132], [-0.511, 0.262, -15.009], [-1.99, 3.021, -14.97], [-3.487, 0.234, -15.034], [-5.135, 4.972, -14.611], [-14.906, 5.015, -14.587], [-8.374, 5.071, -14.574], [-11.649, 5.093, -14.563], [-6.802, 2.084, -14.585], [-13.23, 2.131, -14.559], [-10.014, 2.185, -14.523], [-0.386, 2.141, -14.314], [-3.594, 2.118, -14.355], [-1.996, 4.858, -14.307], [-6.781, 4.06, -14.159], [-13.257, 4.104, -14.146], [-10.014, 4.155, -14.043], [-8.412, 1.22, -13.793], [-11.621, 1.24, -13.785], [-14.782, 1.126, -13.829], [-5.241, 1.093, -13.859], [-2.003, 1.03, -13.679], [-4.052, 4.397, -12.251], [-16.021, 4.422, -12.241], [-2.007, 2.898, -12.133], [-6.124, 2.831, -12.075], [-13.967, 2.859, -12.06], [-8.131, 4.326, -11.993], [-11.915, 4.317, -12.0], [-10.018, 2.758, -11.886], [-0.029, 5.676, -10.08], [-3.99, 5.668, -10.094], [-2.01, 1.46, -10.083], [-5.984, 1.422, -10.063], [-14.082, 1.423, -10.062], [-8.006, 0.024, -9.982], [-12.059, 0.025, -9.984], [-10.03, 1.382, -9.937], [-3.998, 4.272, -8.051], [-0.016, 4.267, -8.048], [-5.99, 2.829, -8.037], [-2.009, 2.839, -8.032], [-14.074, 2.831, -8.035], [-7.998, 4.25, -8.021], [-12.067, 4.251, -8.02], [-10.034, 2.861, -7.995], [-14.047, 1.419, -6.02], [-10.033, 1.419, -6.02], [-6.02, 1.419, -6.02], [-2.007, 1.419, -6.02], [-12.04, 0.0, -6.02], [-8.027, 0.0, -6.02], [-4.013, 0.0, -6.02], [0.0, 0.0, -6.02], [-12.04, 4.257, -4.013], [-8.027, 4.257, -4.013], [-4.013, 4.257, -4.013], [0.0, 4.257, -4.013], [-10.033, 2.838, -4.013], [-6.02, 2.838, -4.013], [-2.007, 2.838, -4.013], [-14.047, 2.838, -4.013], [-10.033, 1.419, -2.007], [-6.02, 1.419, -2.007], [-2.007, 1.419, -2.007], [-14.047, 1.419, -2.007], [-8.027, 0.0, -2.007], [-4.013, 0.0, -2.007], [0.0, 0.0, -2.007], [-12.04, 0.0, -2.007], [-8.027, 4.257, 0.0], [-4.013, 4.257, 0.0], [0.0, 4.257, 0.0], [-12.04, 4.257, 0.0], [-6.02, 2.838, 0.0], [-2.007, 2.838, 0.0], [-14.047, 2.838, 0.0], [-10.033, 2.838, 0.0], [-6.02, 1.419, 2.007], [-2.007, 1.419, 2.007], [-14.047, 1.419, 2.007], [-10.033, 1.419, 2.007], [-4.013, 0.0, 2.007], [0.0, 0.0, 2.007], [-12.04, 0.0, 2.007], [-8.027, 0.0, 2.007], [-4.013, 4.257, 4.013], [0.0, 4.257, 4.013], [-12.04, 4.257, 4.013], [-8.027, 4.257, 4.013], [-2.007, 2.838, 4.013], [-14.047, 2.838, 4.013], [-10.033, 2.838, 4.013], [-6.02, 2.838, 4.013], [-2.007, 1.419, 6.02], [-14.047, 1.419, 6.02], [-10.033, 1.419, 6.02], [-6.02, 1.419, 6.02], [0.0, 0.0, 6.02], [-12.04, 0.0, 6.02], [-8.027, 0.0, 6.02], [-4.013, 0.0, 6.02], [-2.034, 2.878, 7.979], [-14.02, 2.897, 7.979], [-4.072, 4.236, 8.0], [-16.052, 4.256, 8.002], [-8.025, 4.278, 8.06], [-6.067, 2.79, 8.059], [-12.0, 4.272, 8.078], [-10.0, 2.833, 8.058], [-0.045, 0.082, 9.917], [-2.066, 1.42, 9.899], [-4.031, 5.656, 9.975], [-6.075, 1.352, 10.074], [-14.042, 1.599, 10.048], [-12.045, 0.038, 10.11], [-8.078, 5.564, 10.181], [-10.024, 1.454, 10.12], [-0.464, 4.353, 11.88], [-3.914, 4.295, 11.958], [-2.159, 2.584, 12.0], [-5.742, 2.678, 12.143], [-7.977, 3.977, 12.17], [-14.195, 0.03, 12.172], [-14.465, 2.984, 12.2], [-9.946, 2.395, 12.422], [-11.616, 5.237, 12.528], [-8.324, 5.611, 13.92], [-5.263, 5.608, 13.922], [-2.029, 5.605, 13.885], [-14.777, 5.489, 14.0], [-13.042, 2.501, 13.945], [-3.663, 2.734, 14.115], [-0.372, 2.679, 14.078], [-6.865, 2.676, 14.224], [-9.92, 4.43, 14.326], [-11.485, 1.522, 14.425], [-13.168, 4.374, 14.479], [-0.399, 4.658, 14.557], [-6.823, 4.599, 14.647], [-14.768, 1.687, 14.516], [-3.647, 4.689, 14.626], [-2.03, 1.79, 14.587], [-5.274, 1.762, 14.649], [-8.45, 1.707, 14.683], [-11.478, 3.446, 15.026], [-9.966, 0.572, 15.109], [-0.382, 0.827, 15.142], [-2.021, 3.684, 15.164], [-14.845, 3.573, 15.141], [-13.106, 0.608, 15.118], [-3.63, 0.843, 15.217], [-5.212, 3.654, 15.249], [-6.838, 0.767, 15.274], [-8.412, 3.583, 15.212], [-10.004, 4.494, 16.371], [-11.606, 1.624, 16.401], [-13.209, 4.49, 16.454], [-0.384, 4.546, 16.53], [-6.832, 4.571, 16.598], [-14.816, 1.688, 16.5], [-1.996, 1.744, 16.563], [-3.616, 4.583, 16.608], [-5.221, 1.749, 16.633], [-8.433, 1.707, 16.592], [-11.599, 3.516, 17.028], [-10.034, 0.682, 17.071], [-13.206, 0.692, 17.066], [-1.992, 3.614, 17.142], [-0.382, 0.752, 17.11], [-14.825, 3.56, 17.106], [-3.602, 0.785, 17.198], [-5.222, 3.616, 17.212], [-8.438, 3.582, 17.156], [-6.824, 0.765, 17.222], [-14.82, 5.438, 17.728], [-13.202, 2.575, 17.709], [-1.984, 5.482, 17.767], [-0.383, 2.625, 17.737], [-5.205, 5.488, 17.84], [-3.596, 2.66, 17.801], [-8.437, 5.453, 17.801], [-6.833, 2.645, 17.851], [-11.623, 5.383, 17.694], [-10.033, 2.562, 17.744], [-2.013, 3.624, 19.112], [-0.392, 0.779, 19.083], [-5.236, 3.622, 19.182], [-3.624, 0.783, 19.16], [-8.402, 3.59, 19.145], [-6.822, 0.772, 19.193], [-11.625, 3.578, 19.027], [-10.01, 0.748, 19.071], [-14.837, 3.612, 19.074], [-13.229, 0.753, 19.047], [-3.613, 2.67, 19.766], [-1.995, 5.508, 19.736], [-6.814, 2.638, 19.825], [-5.214, 5.494, 19.81], [-10.025, 2.625, 19.726], [-8.425, 5.468, 19.786], [-13.233, 2.637, 19.691], [-11.626, 5.46, 19.688], [-0.394, 2.669, 19.712], [-14.837, 5.488, 19.709], [-0.391, 4.538, 20.339], [-14.84, 1.691, 20.307], [-3.595, 4.541, 20.413], [-1.994, 1.704, 20.34], [-6.821, 4.52, 20.499], [-5.198, 1.687, 20.458], [-10.036, 4.495, 20.368], [-8.439, 1.662, 20.432], [-13.226, 4.51, 20.313], [-11.633, 1.658, 20.295], [-3.656, 2.665, 21.742], [-2.036, 5.514, 21.705], [-6.82, 2.661, 21.834], [-5.254, 5.493, 21.8], [-9.98, 2.627, 21.699], [-8.385, 5.468, 21.771], [-13.224, 2.686, 21.656], [-11.593, 5.474, 21.657], [-0.398, 2.712, 21.68], [-14.834, 5.53, 21.675]]}}, {"contact_face": "(111)", "contact_strains_percent": [1.9, -6.4], "area_angstrom2": 68.3, "formula": "H75Ge78Nb40", "electron_barrier_eV": 0.63, "hole_barrier_eV": 0.02, "interface_energy_J_per_m2": 1.12, "k_mesh": [6, 2, 1], "largest_force_eV_per_angstrom": 0.106, "relaxation_settled": true, "thickest_mixed_layer_angstrom": 0.0, "contact_atoms": 115, "contact_atoms_over_3.6_angstrom_from_the_semiconductors": 76, "structure_from_the_learned_potential": {"lattice_angstrom": [[0.0, 5.676, 0.0], [-12.04, 0.0, 0.0], [-0.004, -1.527, 39.852]], "species": ["H", "H", "H", "H", "H", "H", "H", "H", "H", "H", "H", "H", "H", "H", "H", "H", "Nb", "Nb", "Nb", "Nb", "Nb", "Nb", "Nb", "Nb", "H", "H", "H", "H", "H", "H", "Ge", "Ge", "Ge", "Ge", "Ge", "Ge", "Ge", "Ge", "Ge", "Ge", "Ge", "Ge", "Ge", "Ge", "Ge", "Ge", "Ge", "Ge", "Ge", "Ge", "Ge", "Ge", "Ge", "Ge", "Ge", "Ge", "Ge", "Ge", "Ge", "Ge", "Ge", "Ge", "Ge", "Ge", "Ge", "Ge", "Ge", "Ge", "Ge", "Ge", "Ge", "Ge", "Ge", "Ge", "Ge", "Ge", "Ge", "Ge", "Ge", "Ge", "Ge", "Ge", "Ge", "Ge", "Ge", "Ge", "Ge", "Ge", "Ge", "Ge", "Ge", "Ge", "Ge", "Ge", "Ge", "Ge", "Ge", "Ge", "Ge", "Ge", "Ge", "Ge", "Ge", "Ge", "Ge", "Ge", "Ge", "Ge", "H", "H", "H", "H", "H", "Nb", "Nb", "Nb", "Nb", "Nb", "Nb", "Nb", "Nb", "H", "H", "H", "H", "H", "H", "H", "H", "H", "H", "H", "H", "H", "H", "H", "H", "Nb", "Nb", "Nb", "Nb", "Nb", "Nb", "Nb", "Nb", "H", "H", "H", "H", "H", "H", "H", "H", "H", "H", "H", "H", "H", "H", "H", "H", "Nb", "Nb", "Nb", "Nb", "Nb", "Nb", "Nb", "Nb", "H", "H", "H", "H", "H", "H", "H", "H", "H", "H", "H", "H", "H", "H", "H", "H", "Nb", "Nb", "Nb", "Nb", "Nb", "Nb", "Nb", "Nb"], "cartesian_positions_angstrom": [[-5.022, 5.01, -16.621], [-11.001, 5.011, -16.604], [-8.009, 4.96, -16.704], [-6.514, 2.126, -16.656], [-9.503, 2.127, -16.647], [-0.489, 2.207, -16.386], [-3.494, 2.205, -16.4], [-1.992, 5.08, -16.348], [-6.445, 0.255, -15.393], [-9.563, 0.252, -15.381], [-4.889, 3.104, -15.28], [-11.114, 3.102, -15.266], [-8.002, 3.074, -15.381], [-3.346, 0.382, -15.179], [-0.618, 0.38, -15.17], [-1.979, 3.176, -15.124], [-4.866, 4.974, -14.654], [-11.141, 4.972, -14.637], [-8.001, 4.944, -14.694], [-6.44, 2.068, -14.632], [-9.558, 2.068, -14.624], [-0.534, 2.19, -14.329], [-3.43, 2.188, -14.342], [-1.986, 4.946, -14.299], [-6.441, 3.961, -14.173], [-9.561, 3.961, -14.174], [-7.997, 1.088, -13.881], [-11.017, 1.064, -13.772], [-4.987, 1.064, -13.775], [-1.989, 1.044, -13.565], [-4.056, 4.325, -12.193], [0.042, 4.332, -12.192], [-2.003, 2.916, -12.071], [-6.108, 2.798, -12.049], [-9.945, 2.803, -12.049], [-8.023, 4.385, -12.043], [-3.996, 5.672, -10.084], [-0.011, 5.674, -10.079], [-2.004, 1.435, -10.062], [-5.996, 1.412, -10.034], [-10.052, 1.414, -10.033], [-8.025, 0.038, -10.006], [-4.001, 4.27, -8.05], [-0.007, 4.269, -8.048], [-2.005, 2.833, -8.033], [-6.004, 2.836, -8.032], [-10.042, 2.838, -8.031], [-8.023, 4.258, -8.03], [-2.007, 1.419, -6.02], [-10.033, 1.419, -6.02], [-6.02, 1.419, -6.02], [0.0, 0.0, -6.02], [-8.027, 0.0, -6.02], [-4.013, 0.0, -6.02], [0.0, 4.257, -4.013], [-8.027, 4.257, -4.013], [-4.013, 4.257, -4.013], [-10.033, 2.838, -4.013], [-6.02, 2.838, -4.013], [-2.007, 2.838, -4.013], [-10.033, 1.419, -2.007], [-6.02, 1.419, -2.007], [-2.007, 1.419, -2.007], [-8.027, 0.0, -2.007], [-4.013, 0.0, -2.007], [0.0, 0.0, -2.007], [-8.027, 4.257, 0.0], [-4.013, 4.257, 0.0], [0.0, 4.257, 0.0], [-6.02, 2.838, 0.0], [-2.007, 2.838, 0.0], [-10.033, 2.838, 0.0], [-6.02, 1.419, 2.007], [-2.007, 1.419, 2.007], [-10.033, 1.419, 2.007], [-4.013, 0.0, 2.007], [0.0, 0.0, 2.007], [-8.027, 0.0, 2.007], [-4.013, 4.257, 4.013], [0.0, 4.257, 4.013], [-8.027, 4.257, 4.013], [-2.007, 2.838, 4.013], [-10.033, 2.838, 4.013], [-6.02, 2.838, 4.013], [-2.007, 1.419, 6.02], [-10.033, 1.419, 6.02], [-6.02, 1.419, 6.02], [0.0, 0.0, 6.02], [-8.027, 0.0, 6.02], [-4.013, 0.0, 6.02], [-4.02, 4.261, 8.039], [-12.033, 4.265, 8.041], [-8.028, 4.252, 8.023], [-2.006, 2.824, 8.045], [-6.02, 2.835, 8.036], [-10.035, 2.834, 8.038], [-2.007, 1.351, 10.024], [-4.046, 5.661, 10.062], [-12.005, 5.664, 10.069], [-8.026, 5.687, 10.01], [-6.037, 1.436, 10.062], [-10.013, 1.44, 10.07], [-0.053, 4.224, 12.069], [-2.01, 2.67, 12.067], [-3.967, 4.22, 12.061], [-8.025, 4.404, 12.134], [-6.058, 2.733, 12.203], [-10.004, 2.741, 12.211], [-1.982, 0.219, 13.885], [-5.016, 0.196, 13.796], [-10.991, 0.194, 13.813], [-0.414, 3.011, 14.194], [-3.56, 3.009, 14.189], [-8.013, 1.879, 14.163], [-6.516, 4.69, 14.352], [-9.493, 4.696, 14.371], [-3.532, 4.903, 14.644], [-0.438, 4.907, 14.658], [-1.99, 2.04, 14.695], [-5.136, 1.976, 14.627], [-10.88, 1.979, 14.646], [-6.653, 0.839, 15.105], [-9.368, 0.842, 15.121], [-8.004, 3.627, 15.064], [-1.992, 3.894, 15.405], [-0.437, 1.047, 15.4], [-3.549, 1.043, 15.386], [-5.052, 3.829, 15.305], [-10.967, 3.831, 15.321], [-8.015, 1.854, 16.276], [-6.511, 4.708, 16.389], [-9.52, 4.713, 16.408], [-3.491, 4.816, 16.665], [-0.497, 4.819, 16.679], [-1.994, 1.989, 16.713], [-4.989, 1.936, 16.601], [-11.04, 1.94, 16.62], [-1.997, 3.821, 17.374], [-0.491, 0.973, 17.369], [-5.016, 3.775, 17.252], [-3.502, 0.969, 17.355], [-8.017, 3.667, 17.045], [-6.527, 0.872, 17.097], [-11.015, 3.779, 17.267], [-9.502, 0.876, 17.113], [-10.996, 5.608, 17.968], [-9.505, 2.701, 17.862], [-1.997, 5.647, 18.095], [-0.474, 2.813, 18.066], [-5.034, 5.602, 17.952], [-3.519, 2.808, 18.054], [-8.013, 5.489, 17.793], [-6.524, 2.696, 17.85], [-1.996, 3.783, 19.354], [-0.493, 0.932, 19.333], [-5.001, 3.708, 19.224], [-3.499, 0.926, 19.321], [-8.017, 3.64, 19.057], [-6.508, 0.826, 19.1], [-11.032, 3.717, 19.239], [-9.526, 0.832, 19.114], [-3.505, 2.754, 20.018], [-1.998, 5.616, 20.056], [-6.514, 2.653, 19.829], [-5.012, 5.543, 19.913], [-9.52, 2.659, 19.84], [-8.018, 5.471, 19.788], [-0.49, 2.761, 20.029], [-11.022, 5.551, 19.929], [-0.481, 4.589, 20.735], [-11.014, 1.704, 20.644], [-3.514, 4.582, 20.723], [-1.997, 1.771, 20.784], [-6.519, 4.48, 20.522], [-5.019, 1.696, 20.629], [-9.514, 4.486, 20.535], [-8.017, 1.623, 20.508], [-3.484, 2.704, 21.99], [-1.992, -0.094, 22.043], [-6.491, 2.604, 21.799], [-4.986, -0.186, 21.884], [-9.538, 2.605, 21.809], [-8.017, -0.222, 21.757], [-0.501, 2.706, 22.001], [-11.042, -0.183, 21.898], [-4.99, 1.636, 22.605], [-3.493, 4.534, 22.706], [-8.015, 1.6, 22.492], [-6.516, 4.45, 22.482], [-11.038, 1.638, 22.619], [-9.516, 4.45, 22.496], [-1.995, 1.724, 22.783], [-0.497, 4.536, 22.718]]}, "structure_relaxed_in_r2scan": {"lattice_angstrom": [[0.0, 5.676, 0.0], [-12.04, 0.0, 0.0], [-0.002, -1.365, 39.68]], "species": ["H", "H", "H", "H", "H", "H", "H", "H", "H", "H", "H", "H", "H", "H", "H", "H", "Nb", "Nb", "Nb", "Nb", "Nb", "Nb", "Nb", "Nb", "H", "H", "H", "H", "H", "H", "Ge", "Ge", "Ge", "Ge", "Ge", "Ge", "Ge", "Ge", "Ge", "Ge", "Ge", "Ge", "Ge", "Ge", "Ge", "Ge", "Ge", "Ge", "Ge", "Ge", "Ge", "Ge", "Ge", "Ge", "Ge", "Ge", "Ge", "Ge", "Ge", "Ge", "Ge", "Ge", "Ge", "Ge", "Ge", "Ge", "Ge", "Ge", "Ge", "Ge", "Ge", "Ge", "Ge", "Ge", "Ge", "Ge", "Ge", "Ge", "Ge", "Ge", "Ge", "Ge", "Ge", "Ge", "Ge", "Ge", "Ge", "Ge", "Ge", "Ge", "Ge", "Ge", "Ge", "Ge", "Ge", "Ge", "Ge", "Ge", "Ge", "Ge", "Ge", "Ge", "Ge", "Ge", "Ge", "Ge", "Ge", "Ge", "H", "H", "H", "H", "H", "Nb", "Nb", "Nb", "Nb", "Nb", "Nb", "Nb", "Nb", "H", "H", "H", "H", "H", "H", "H", "H", "H", "H", "H", "H", "H", "H", "H", "H", "Nb", "Nb", "Nb", "Nb", "Nb", "Nb", "Nb", "Nb", "H", "H", "H", "H", "H", "H", "H", "H", "H", "H", "H", "H", "H", "H", "H", "H", "Nb", "Nb", "Nb", "Nb", "Nb", "Nb", "Nb", "Nb", "H", "H", "H", "H", "H", "H", "H", "H", "H", "H", "H", "H", "H", "H", "H", "H", "Nb", "Nb", "Nb", "Nb", "Nb", "Nb", "Nb", "Nb"], "cartesian_positions_angstrom": [[-5.01, 4.948, -16.556], [-11.017, 4.949, -16.553], [-8.014, 4.931, -16.613], [-6.51, 2.103, -16.587], [-9.517, 2.103, -16.585], [-0.516, 2.15, -16.291], [-3.473, 2.15, -16.298], [-1.994, 5.032, -16.234], [-6.469, 0.298, -15.301], [-9.558, 0.297, -15.299], [-4.922, 3.135, -15.192], [-11.108, 3.134, -15.186], [-8.013, 3.13, -15.284], [-3.359, 0.4, -15.095], [-0.632, 0.401, -15.09], [-1.992, 3.187, -15.019], [-4.88, 5.023, -14.645], [-11.15, 5.024, -14.645], [-8.013, 5.025, -14.625], [-6.471, 2.104, -14.602], [-9.556, 2.104, -14.603], [-0.524, 2.187, -14.288], [-3.463, 2.186, -14.298], [-1.998, 4.962, -14.268], [-6.459, 4.051, -14.064], [-9.569, 4.052, -14.067], [-8.013, 1.164, -13.774], [-10.983, 1.077, -13.732], [-5.042, 1.08, -13.732], [-1.998, 1.038, -13.472], [-4.06, 4.35, -12.185], [0.056, 4.355, -12.185], [-2.0, 2.921, -12.017], [-6.098, 2.794, -12.01], [-9.95, 2.796, -12.012], [-8.022, 4.376, -11.995], [-3.99, 5.667, -10.058], [-0.017, 5.668, -10.056], [-2.003, 1.433, -10.04], [-5.987, 1.409, -10.015], [-10.062, 1.412, -10.016], [-8.025, 0.056, -9.99], [-3.998, 4.26, -8.037], [-0.011, 4.26, -8.036], [-2.005, 2.838, -8.014], [-6.002, 2.844, -8.024], [-10.047, 2.844, -8.024], [-8.025, 4.259, -8.033], [-2.007, 1.419, -6.02], [-10.033, 1.419, -6.02], [-6.02, 1.419, -6.02], [0.0, 0.0, -6.02], [-8.027, 0.0, -6.02], [-4.013, 0.0, -6.02], [0.0, 4.257, -4.013], [-8.027, 4.257, -4.013], [-4.013, 4.257, -4.013], [-10.033, 2.838, -4.013], [-6.02, 2.838, -4.013], [-2.007, 2.838, -4.013], [-10.033, 1.419, -2.007], [-6.02, 1.419, -2.007], [-2.007, 1.419, -2.007], [-8.027, 0.0, -2.007], [-4.013, 0.0, -2.007], [0.0, 0.0, -2.007], [-8.027, 4.257, 0.0], [-4.013, 4.257, 0.0], [0.0, 4.257, 0.0], [-6.02, 2.838, 0.0], [-2.007, 2.838, 0.0], [-10.033, 2.838, 0.0], [-6.02, 1.419, 2.007], [-2.007, 1.419, 2.007], [-10.033, 1.419, 2.007], [-4.013, 0.0, 2.007], [0.0, 0.0, 2.007], [-8.027, 0.0, 2.007], [-4.013, 4.257, 4.013], [0.0, 4.257, 4.013], [-8.027, 4.257, 4.013], [-2.007, 2.838, 4.013], [-10.033, 2.838, 4.013], [-6.02, 2.838, 4.013], [-2.007, 1.419, 6.02], [-10.033, 1.419, 6.02], [-6.02, 1.419, 6.02], [0.0, 0.0, 6.02], [-8.027, 0.0, 6.02], [-4.013, 0.0, 6.02], [-4.027, 4.256, 8.036], [-12.025, 4.256, 8.037], [-8.026, 4.252, 8.02], [-2.006, 2.821, 8.052], [-6.023, 2.841, 8.027], [-10.029, 2.841, 8.028], [-2.007, 1.295, 9.988], [-4.074, 5.654, 10.064], [-11.978, 5.656, 10.062], [-8.025, 5.697, 10.019], [-6.051, 1.458, 10.055], [-9.999, 1.46, 10.057], [-0.075, 4.188, 12.019], [-2.004, 2.628, 11.996], [-3.936, 4.185, 12.022], [-8.022, 4.509, 12.177], [-6.057, 2.734, 12.212], [-9.991, 2.741, 12.212], [-1.998, 0.094, 13.735], [-4.99, 0.103, 13.756], [-11.042, 0.1, 13.758], [-0.442, 2.855, 14.05], [-3.554, 2.853, 14.053], [-8.02, 1.811, 14.147], [-6.509, 4.621, 14.411], [-9.523, 4.621, 14.418], [-3.502, 4.811, 14.614], [-0.494, 4.811, 14.613], [-1.997, 1.896, 14.615], [-5.14, 1.866, 14.626], [-10.897, 1.868, 14.625], [-6.652, 0.776, 15.045], [-9.387, 0.778, 15.049], [-8.015, 3.543, 15.013], [-1.997, 3.761, 15.316], [-0.454, 0.937, 15.317], [-3.54, 0.937, 15.315], [-5.018, 3.726, 15.252], [-11.018, 3.728, 15.255], [-8.018, 1.815, 16.174], [-6.53, 4.698, 16.353], [-9.505, 4.7, 16.358], [-3.515, 4.78, 16.613], [-0.479, 4.781, 16.615], [-1.997, 1.954, 16.624], [-5.005, 1.927, 16.544], [-11.03, 1.93, 16.545], [-1.997, 3.792, 17.297], [-0.479, 0.942, 17.297], [-5.038, 3.74, 17.207], [-3.515, 0.94, 17.295], [-8.018, 3.611, 16.99], [-6.528, 0.846, 17.041], [-10.998, 3.742, 17.212], [-9.507, 0.848, 17.042], [-10.991, 5.574, 17.888], [-9.502, 2.66, 17.805], [-1.997, 5.614, 17.975], [-0.474, 2.778, 17.958], [-5.043, 5.571, 17.886], [-3.521, 2.777, 17.956], [-8.018, 5.459, 17.75], [-6.533, 2.659, 17.803], [-1.997, 3.819, 19.25], [-0.493, 0.972, 19.235], [-5.014, 3.763, 19.162], [-3.502, 0.971, 19.233], [-8.017, 3.7, 19.01], [-6.513, 0.877, 19.051], [-11.021, 3.765, 19.166], [-9.522, 0.879, 19.053], [-3.507, 2.799, 19.908], [-1.997, 5.657, 19.91], [-6.523, 2.708, 19.788], [-5.016, 5.595, 19.848], [-9.512, 2.71, 19.79], [-8.018, 5.52, 19.795], [-0.487, 2.8, 19.91], [-11.018, 5.597, 19.85], [-0.479, 4.629, 20.631], [-11.017, 1.746, 20.556], [-3.515, 4.627, 20.629], [-1.997, 1.814, 20.674], [-6.517, 4.529, 20.474], [-5.018, 1.745, 20.551], [-9.518, 4.53, 20.476], [-8.017, 1.679, 20.458], [-3.475, 2.828, 21.888], [-1.997, 0.033, 21.942], [-6.484, 2.73, 21.75], [-4.973, -0.066, 21.815], [-9.55, 2.73, 21.753], [-8.017, -0.095, 21.731], [-0.518, 2.83, 21.891], [-11.059, -0.064, 21.818], [-4.97, 1.757, 22.518], [-3.481, 4.65, 22.628], [-8.016, 1.726, 22.41], [-6.504, 4.579, 22.407], [-11.064, 1.758, 22.524], [-9.528, 4.58, 22.41], [-1.997, 1.866, 22.715], [-0.512, 4.651, 22.631]]}}], "notes_on_the_results": {"notes": ["at hole barriers under 0.02 eV the Fermi level is inside r²SCAN's own valence band, whose holes may hold the barrier up", "the search could add or remove atoms at the chemical potentials given, as if from a reservoir, and the interface energy includes what that gained; had the two crystals been their only source, with pure elements left over, the same cells would give 1.30 J/m², or less if those elements reacted in turn"]}, "run_times": ["structure search with the learned potential PET-MAD, 6 runs (132 to 258 atoms): 779 to 1,841 s each on 16 vCPUs (AMD EPYC).", "r²SCAN relaxation in our DFT code, 3 runs (250 to 251 atoms): 301 to 856 s each on 60 vCPUs (Intel Xeon).", "r²SCAN single point in our DFT code (250 atoms): 724 s on 60 vCPUs (Intel Xeon).", "r²SCAN single point in our DFT code, 2 runs (251 atoms): 149 to 153 s each on 60 vCPUs (AMD EPYC, Intel Xeon).", "r²SCAN relaxation in our DFT code (193 atoms): 238 s on 16 vCPUs (AMD EPYC).", "r²SCAN single point in our DFT code (193 atoms): 201 s on 16 vCPUs (Intel Xeon)."]}